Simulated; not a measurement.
{"formula": "AgTeBr4", "space_group": "Cccm", "property": "relaxed structure and formation energy", "method": {"name": "r²SCAN+rVV10", "program": "dft"}, "notes": ["The values with spin–orbit coupling rest on a further run, with no atom moved. All the others leave it out.", "The hull is built from a list of measured and predicted phases of these elements, in the same method. Most of those were relaxed by a learned potential and then loosely by DFT, which in a few left the potential's cell as it was.", "In our tests the cohesive energies of 22 transition metals missed by 0.4 eV per atom on average, and a compound carries its elements' errors in proportion.", "The states at the Fermi level are averaged over about 0.1 eV.", "A label such as Br1 counts that element's sites, in the structure's order.", "The formation energy is relative to fcc Ag, trigonal Te and solid Br₂.", "Our list of phases has no other structure of this formula, so none was compared."], "caution": "Some of these results are doubtful; see the notes after them.", "values": {"formation_energy_eV_per_atom": -0.352, "energy_above_hull_meV_per_atom": 45, "cohesive_energy_eV_per_atom": 2.29, "band_gap_eV": 0.0, "states_at_fermi_level_per_eV_per_atom": 0.15, "unenhanced_sommerfeld_coefficient_mJ_per_K2_per_mol_of_atoms": 0.36, "density_g_per_cm3": 5.03, "volume_Å3_per_atom": 30.56, "magnetic_order": "none", "formation_energy_with_spin_orbit_eV_per_atom": -0.35, "band_gap_with_spin_orbit_eV": 0.0, "states_at_fermi_level_with_spin_orbit_per_eV_per_atom": 0.16, "dimensions_of_bonding": 3, "is_polar": false, "nearest_neighbours_Å": {"Te–Br": 2.71, "Ag–Br": 2.85}, "neighbours": {"Ag": "6 Br (4 at 2.85 and 2 at 2.88 Å) [AgBr₆ octahedron]", "Te": "6 Br (2 at 2.71 and 4 at 2.85 Å) [TeBr₆ octahedron]", "Br1": "2 Te at 2.85 Å and 1 Ag at 2.88 Å", "Br2": "1 Te at 2.71 Å and 2 Ag at 2.85 Å"}, "lowest_mixture_of_other_formulas": [{"formula": "TeBr4", "space_group": "C2/c", "share_of_atoms": 0.595, "formation_energy_eV_per_atom": -0.4, "structure_is_from": "the Materials Project"}, {"formula": "AgBr", "space_group": "Fm-3m", "share_of_atoms": 0.333, "formation_energy_eV_per_atom": -0.436, "structure_is_from": "the Materials Project"}, {"formula": "Te2Br", "space_group": "Pnma", "share_of_atoms": 0.071, "formation_energy_eV_per_atom": -0.183, "structure_is_from": "the Materials Project"}], "energy_above_that_mixture_meV_per_atom": 45}, "structure": {"cell": {"a": 8.012, "b": 11.297, "c": 8.102}, "sites": [["Ag", "4a", 0, 0, 0.25], ["Te", "4e", 0.25, 0.25, 0], ["Br", "8h", 0, 0.2547, 0.25], ["Br", "8l", 0.2505, 0.0102, 0]], "relaxed_in": "r²SCAN+rVV10", "before_relaxation": {"source": "a calculated one from the Alexandria database", "space_group": "Cccm", "cell": {"a": 8.09, "b": 12.427, "c": 8.186}, "sites": [["Ag", "4a", 0, 0, 0.25], ["Te", "4e", 0.25, 0.25, 0], ["Br", "8h", 0, 0.2488, 0.25], ["Br", "8l", 0.2412, 0.0298, 0]]}}, "notes_on_the_results": {"notes": ["DFT reaches this structure both by itself and after a learned potential has taken the relaxation's first steps. No distortion of lower symmetry was looked for, except any that an order of spins or orbitals brings, so the crystal may be unstable against one.", "Through its 6 Br, Ag shares edges with 2 Ag and 4 Te. Through its 6 Br, Te shares edges with 4 Ag, and corners with 4 Te (Te–Br–Te 178°).", "The relaxed crystal is itself among the listed phases, one from Alexandria.", "No lower state came from starting with parallel or opposed spins.", "Its electrons could fill whole bands, but these overlap the next by at least 1.74 eV.", "In our runs, under 1% of the halogen-rich crystals that began from a measured structure were metals without moments. So the real crystal may distort, split its valences or take moments, and have a gap, though HSE06 seldom opened one in such a metal's own structure."], "on_the_method": {"known_error": "On compounds with a large volume per atom in our tests, it missed measured formation enthalpies by 0.06 eV per atom and volumes by 1.7% on average. Its competing phases and elements may have used any of our builds. Put on one zero, their energies agreed within 0.13 meV per atom in nine of ten, but about one magnetic run in fifty ended in another state."}}, "run_times": {"relaxation_and_ground_state": ["The learned potential PET-MAD, first guess at the structure, which DFT may not use (12 atoms): 15 s on 4 vCPUs (AMD EPYC).", "r²SCAN+rVV10 single point, 8 runs (12 atoms): from 12 s (64 k-points, light settings) to 33 s (60 k-points, spin-polarised, light settings) on 4 vCPUs (Intel Xeon), summing to 2.5 min.", "r²SCAN+rVV10 single point, 4 runs: from 9 s (24 atoms, 36 k-points, spin-polarised, light settings) to 28 s (24 atoms, 32 k-points, spin-polarised, light settings) on 16 vCPUs (Intel Xeon), summing to 59 s.", "r²SCAN+rVV10 relaxation, 4 runs (12 atoms): from 6 s (48 k-points, 2 steps) to 22 s (216 k-points, 5 steps) on 16 vCPUs (Intel Xeon), summing to 51 s.", "r²SCAN+rVV10 single point with band energies (12 atoms, 128 k-points, bands at 103 k-points): 15 s on 16 vCPUs (Intel Xeon).", "r²SCAN+rVV10 single point with density of states (12 atoms, 64 k-points, 512-point k-mesh for the density of states): 11 s on 16 vCPUs (Intel Xeon).", "r²SCAN+rVV10+SOC single point with density of states (12 atoms, 64 k-points, 512-point k-mesh for the density of states): 32 s on 16 vCPUs (Intel Xeon).", "Together these used 56 vCPU-minutes."]}}